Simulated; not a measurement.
{"film": "amorphous In–Zn oxide (In:Zn = 5:1)", "defect": "one added Cl", "series": "Added Cl atoms in amorphous In–Zn oxide (In:Zn = 5:1), from site to site", "method": "Plane-wave PAW DFT in our DFT code, at the one k-point (¼, ¼, ¼) and at the film's own fixed lattice. r²SCAN found the structures, with the middle of a smooth cutoff at 330 eV in the searches and then at 540 eV. HSE06, DD-PBE0 and HISS are single points at those structures, at 510 eV. DD-PBE0 has 1/ε∞ = 0.244 of exact exchange, by the film's calculated ε∞, and HISS is a double range-separated hybrid. An even number of electrons was relaxed without spin, and then tested for a lower magnetic state in r²SCAN, but not in the hybrids. \"HSE06, relaxed\" is no single point, but has each structure converged again in HSE06. At each charge DFT relaxed starting structures about the site. Where a first round of those gave a form of the wanted sort, with an even number of electrons, a learned potential proposed more. The lowest form of that sort was taken, which needn't be the lowest in the cell. Where hops were searched, it then settled, step by step, into any lower minimum that it reaches with its charge kept, either over less than 0.2 eV or, if that minimum is no hop away, by a way no higher than its lowest hop. The film wasn't annealed about it. Only the ion Cl⁻ was searched, between the film's atoms or in the place of an O that it pushes out. The first starts lay within about 3.5 Å of the chosen O, and were followed wherever they relaxed to. A formation energy has the Fermi level at the same method's conduction edge, counts Cl from ½Cl₂ at rest, and has Kumagai and Oba's correction for a charge's images. The edges are from a 2×2×2 mesh through Γ. Electrons that spread over more than a quarter of the atoms are the band's, and give no value. Atoms' charges and spins, lengths and harmonic wavenumbers are r²SCAN's, the last with all but the defect's own atoms held. A free energy adds the ideal gases, those atoms' modes and an O₂'s spin states, less the chosen O's three modes for each O of the film that those atoms include or replace, and no other change in the film's vibrations or edges. To see whether the glass itself had relaxed, each of r²SCAN's forms was undone and relaxed, which can miss a gain. A form one hop away wasn't, and may include one. It's the end of a hop that was recorded, and others may end lower. In, Ga and Zn count as bonded to O, F or N within 2.65, 2.35 and 2.5 Å, and to Cl within 0.35 more. Two anions are bonded within 2.1 Å, or 2.3 with Cl. A metal's count of O leaves out an added O₂. Its bond to O is broken or made if it passes that length by 0.15 Å on both sides. Coordinates are in Å from the middle of the defect's anions, or from the O that has most of a lone hole, as are a form's distances to the chosen site and to other forms. The film's change leaves out any atom that is added or taken out, with its bonds.", "film's_making": "The film is modelled by 7 cubic, periodic and stoichiometric cells of 174 atoms, with no surface and no hydrogen of their own. A learned potential cooled each from a melt, at 30 K/ps from 1,900 to 700 K, at no pressure. Most compositions were cooled more slowly, but those like this one then tend to crystallise. 1 more of this film's cells was dropped for beginning to crystallise. r²SCAN relaxed the cells to zero pressure, though a cube keeps a shear stress of about 1 GPa, and aged them: it put a vacancy (neutral, and +2) or a proton at each O, or a hydride beside each metal atom, relaxed, undid that and relaxed again, and kept any form that was over 0.04 eV lower with no O–O or metal–metal bond. A wider search can still find lower ones. A sputtered or ALD film isn't made so, and its structure may differ.", "known_errors": "At 30 sites of ten such defects in three compositions, r²SCAN's search was repeated with up to twice the starts and other random shakes. Of their 55 forms, 51 kept their energy within 0.05 eV. The other four differed by 0.3 to 0.5 eV (20 to 35% of r²SCAN's mean gap), two each way, so a search can miss a lower form. In cells four times as large, relaxed again in r²SCAN at the lower cutoff and with no new search, 55 formation energies moved by 0.13 eV, and 39 levels by 0.12 (root mean squares; both about 9% of that gap). Those of charged added O, of two holes and of two trapped electrons moved by up to 0.5. At the same structures, 16 r²SCAN levels differed in VASP by 0.04 eV, and 47 formation energies by 0.08 (root mean squares; 3 and 6% of that gap).", "lab_check": "No energy or level of this defect in an amorphous film was compared with a measurement, so those and their trends with composition are unchecked. In crystals, the enthalpies of making ZnCl₂, GaCl₃ and InCl₃ from their metals' oxides and Cl₂, with O₂ given off, were compared with measured ones, at 298 K and with r²SCAN's harmonic modes. HSE06's were 0.06 eV off for each Cl (a root mean square; 25% of these small enthalpies), within our bar of 0.2 eV, r²SCAN's 28%, DD-PBE0's 24% and HISS's 9%. HSE06's changes between metals were off by 12% of the measured changes, within our bar of 50%. None has dispersion, which would lower these open crystals, so errors may cancel there. HSE06's gap of amorphous InGaZnO₄ is 21% under measured ones, and DD-PBE0's and HISS's are 8 to 9% over.", "cell": {"atoms": "In60 Zn12 O102", "side_Å": 13.3, "film's_density_g/cm³": 6.63}, "site": "cell 1, site 151, an O that was chosen at random, apart from its cell's others", "cell's_gap_eV": {"r²SCAN": 0.87, "HSE06": 1.89, "DD-PBE0": 2.52, "HISS": 2.82, "HSE06, relaxed": 1.94}, "calculated_static_permittivity_in_the_correction": 15.4, "charges": [{"charge": "−1", "starting_structures": "54", "it_is": "a chloride ion", "its_anions": [{"atom": "Cl", "its_metals_(and_how_many_O_each_has)": "Zn at 2.41 Å (3 O), Zn at 2.42 Å (4 O), In at 2.83 Å (5 O)", "Bader_charge_e": -0.69}], "from_the_chosen_site_Å": 5.59, "film's_change": {"furthest_move": "O by 1.96 Å", "move_over_0.5_Å": "3 O, 2 In and 1 Zn", "bonds_broken": "3 In–O and 1 Zn–O", "bonds_made": "3 In–O"}, "atoms_within_3.5_Å_xyz": "Cl 0.00 0.00 0.00; Zn 2.14 0.54 -0.98; Zn -1.80 -1.33 -0.92; In -1.35 2.19 -1.17; O -0.99 -0.20 2.86; O -2.24 0.48 -2.07; O -2.51 1.86 0.51; O 3.06 -0.84 -0.09; O 1.50 0.47 -2.84; In -2.68 0.34 1.83; O 2.49 2.24 -0.12; O -1.48 -3.13 -0.07; O -3.26 -1.16 0.44", "its_own_atoms'_wavenumbers_cm⁻¹": [240, 166, 122], "formation_energy_eV": {"r²SCAN": -0.93, "HSE06": -0.82, "DD-PBE0": -1.11, "HISS": -1.53, "HSE06, relaxed": -0.85}, "of_which_the_images'_correction_in_r²SCAN_eV": 0.11, "to_add_for_a_free_energy_eV": {"against": "1 bar of Cl₂"}}], "note_on_the_runs": "A run of rough relaxations has up to four, with the time of all and the steps of the longest.", "run_times": ["rough r²SCAN relaxations of a search, in our DFT code, 16 runs (174 to 175 atoms): 96 to 1,596 s each on 4 vCPUs (AMD EPYC, Intel Xeon).", "relaxations with a learned potential, and not DFT (175 atoms): 10 s on one shared H100.", "r²SCAN relaxation and single point, in our DFT code, 2 runs (174 to 175 atoms): 219 to 241 s each on 8 vCPUs (AMD EPYC, Intel Xeon).", "single points in HSE06, DD-PBE0, HISS, with the search for lower states, in our DFT code (175 atoms): 41 s on one H100.", "HSE06 relaxation and single point, in our DFT code (175 atoms): 24 s on one H100.", "r²SCAN force constants by finite differences, in our DFT code, 2 runs (174 to 175 atoms): 276 to 810 s each on 8 vCPUs (AMD EPYC, Intel Xeon).", "the molecule Cl₂ in each method, with its modes, in our DFT code (2 atoms): 284 s on 8 vCPUs (AMD EPYC 9755).", "rough r²SCAN relaxations of a search, in our DFT code (174 atoms): 17 s on one H200.", "r²SCAN relaxation and single point, in our DFT code (174 atoms): 19 s on one H200.", "single points in HSE06, DD-PBE0, HISS, with the search for lower states, in our DFT code (174 atoms): 64 s on one H200.", "HSE06 relaxation and single point, in our DFT code (174 atoms): 21 s on one H200.", "single points in r²SCAN, HSE06, DD-PBE0, HISS, with the search for lower states, in our DFT code (174 atoms): 143 s on one H200.", "single points in HSE06, with the search for lower states, in our DFT code (174 atoms): 45 s on one H200."]}